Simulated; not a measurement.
{"formula": "Ag5MnCl12", "space_group": "C2/m", "property": "orbital make-up of the electronic states", "method": {"name": "r²SCAN+rVV10, with Löwdin's projections of the states", "program": "our DFT code", "known_error": "In our tests on 61 crystals, our DFT code and VASP agreed within 0.05 eV on a centre and 1 point on a share nine times in ten, but another choice of orbitals often changes a share by 10 to 60% of itself, and typically moves a centre by 0.1 eV, or by 0.3 for an early metal's d and 0.7 for a metal's p."}, "notes": ["Our DFT code projects the states on free atoms' orbitals, made orthogonal by Löwdin's method, and our own script averages over energy, so counts and shares are approximate.", "A shell's centre is the mean energy of the middle 80% of its filled states, over all its element's atoms, and its marks are the means around their 10% and 90% points. Its count includes its share of the bonds, so a formally empty shell has one too.", "Energies are from the Fermi level, and states are counted down to −12 eV, or −17 for Cl 3p. A shell may have gaps between its marks, so its centre is a mean and needn't be a level. Weight in a distant band can pull a mark far out, and the centre too.", "Densities of states are of both spins, and are converged to about 5%, except beside narrow peaks and in dips. Those at the Fermi level are averaged over about 0.1 eV, so beside a steep edge they take in its tail.", "The rest of the states lies in shells that aren't named, such as most elements' outer s, or in no orbital, as between the atoms. Most metals' empty p shells aren't projected on, so their neighbours' counts and shares take in part of that weight.", "The remaining notes are on the crystal's structure and ground state.", "Without a U, r²SCAN+rVV10 can turn an insulating oxide or halide with moments into a metal.", "r²SCAN+rVV10 can give a metal moments that are too large, or that the real one lacks, and can choose the wrong order."], "structure": {"cell": {"a": 6.422, "b": 11.583, "c": 11.5, "beta": 103.56}, "sites": [["Ag", "2a", 0, 0, 0], ["Ag", "4g", 0, 0.3319, 0], ["Ag", "4h", 0, 0.1707, 0.5], ["Mn", "2d", 0, 0.5, 0.5], ["Cl", "4i", 0.261, 0, 0.6192], ["Cl", "4i", 0.3593, 0, 0.1238], ["Cl", "8j", 0.1412, 0.1671, 0.8694], ["Cl", "8j", 0.1931, 0.3601, 0.6198]], "relaxed_in": "r²SCAN+rVV10", "starting_structure": "a calculated one from the Alexandria database"}, "values": {"filled_shells": {"Ag 4d": {"electrons_per_atom": 9.7, "centre_eV": -2.74, "lower_mark_eV": -4.5, "upper_mark_eV": -0.8}, "Mn 3d": {"electrons_per_atom": 5.1, "centre_eV": -4.13, "lower_mark_eV": -5.1, "upper_mark_eV": -2.2}, "Cl 3p": {"electrons_per_atom": 5.4, "centre_eV": -2.85, "lower_mark_eV": -4.8, "upper_mark_eV": -0.7}}, "states_at_the_fermi_level_per_eV_per_atom": 0.19, "mean_states_per_eV_per_atom_in_ranges_from_the_fermi_level": {"−1.5 to 0 eV": 0.8, "−0.3 to 0 eV": 0.71, "0 to 0.3 eV": 0.38, "0 to 1.5 eV": 0.28}, "shares_at_the_fermi_level_percent": {"Cl 3p": 57, "Ag 4d": 39, "Mn 3d": 2, "the rest": 2}, "states_at_the_fermi_level_per_eV_per_atom_of_its_element": {"Ag 4d": 0.26, "Mn 3d": 0.07, "Cl 3p": 0.16}}, "ground_state": {"method": "r²SCAN+rVV10", "program": "our DFT code", "energy_above_hull_meV_per_atom": 40, "magnetic_order": "ferrimagnetic"}, "notes_on_the_results": {"notes": ["Within 1.5 eV of the Fermi level the density of states, per eV and atom and averaged over about 0.1 eV, is highest (1.44) at −0.50 eV. It stays above half of that from −0.83 to −0.12 eV. Unaveraged, it is under 0.002, as in a gap or a very light band, from about +0.73 to +1.18 eV."]}, "run_times": {"this_property": ["Our DFT code, r²SCAN+rVV10 single point with density of states (18 atoms, 196 k-points, 864-point k-mesh for the density of states, spin-polarised): 5.2 min on 16 vCPUs (Intel Xeon)."]}}